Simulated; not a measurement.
{"formula": "Sc4NiAl3", "space_group": "P4/mmm", "property": "optical response and colour of a metal", "method": {"name": "r²SCAN", "program": "dft", "known_error": "In our tests on 21 metals, its reflectance near 633 nm missed the measured one by 4 percentage points in the median, but by 19 to 28 in copper, TiN and AuAl₂, and in an earlier test by 38 in VN."}, "notes": ["The spectrum is that of independent particles, without local fields or spin–orbit coupling. The free electrons' damping isn't calculated, but taken as 0.1 eV. The transitions between bands are smeared by 0.1 eV, and their lifetimes, which would smooth peaks and dips, are left out.", "A reflectance is a flat surface's at normal incidence, and the colour is that of its mirror reflection in daylight. They and ε are means over polarisations. The film is free-standing and has that mean ε, and the sunlight is AM1.5G. The sphere is far smaller than the wavelength, and a value for a range is a mean over photon energy.", "The lowest plasmon is taken as the first energy at which ε₁ rises through zero with an ε₂ under 2, or under 5 if that zero is sharp. The strongest peak of energy loss can lie far higher. Over 8 eV ε₁ often grazes zero, so the plasmon can be many eV wide, and another zero could have counted. Its energy hasn't been tested against measurement."], "structure": {"cell": {"a": 3.288, "c": 13.534}, "sites": [["Sc", "2g", 0, 0, 0.1094], ["Sc", "2g", 0, 0, 0.3695], ["Ni", "1c", 0.5, 0.5, 0], ["Al", "1d", 0.5, 0.5, 0.5], ["Al", "2h", 0.5, 0.5, 0.2399]], "relaxed_in": "r²SCAN", "starting_structure": "a calculated one from the Alexandria database"}, "values": {"unscreened_plasma_energy_of_free_electrons_eV": 3.45, "least_unscreened_plasma_energy_over_polarisations_eV": 3.02, "polarisation_of_plasmon_and_onset": "across c", "lowest_plasmon_eV": 14.41, "interband_onset_eV": null, "reflectance_percent": {"450 nm": 50, "550 nm": 54, "633 nm": 56, "650 nm": 57}, "permittivity_at_633_nm": {"ε1": -0.38, "ε2": 23}, "interband_ε2": {"0.5 eV": 37, "0.75 eV": 27, "1 eV": 26, "1.25 eV": 25, "1.5 eV": 26, "2 eV": 22, "3 eV": 15, "5 eV": 6.5}, "plasmonic_quality_−ε1/ε2_at_633_nm": 0.02, "colour_CIELAB": {"L*": 78, "a*": 1, "b*": 3, "C*": 3}, "sunlight_absorbed_by_an_opaque_piece_percent": 45, "daylight_through_a_10_nm_film_percent": 23, "width_of_hyperbolic_range_eV": 0.0, "absorption_of_a_small_sphere_in_water_um2_per_um3": {"400 to 700 nm": 15, "700 to 1350 nm": 4.5}, "mean_interband_ε2_from_800_to_2500_nm": 27}, "ground_state": {"method": "r²SCAN", "program": "dft", "energy_above_hull_meV_per_atom": 54, "magnetic_order": "none"}, "notes_on_the_results": {"notes": ["The free electrons' plasma energy is 3.45 eV (3.7 across c and 3.0 along c). The plasmon is given for light polarised across c, where the crystal conducts best. That polarisation's ε₁ first rises through zero at 0.80 eV, but with an ε₂ of 23 that is too damped to count as a plasmon. The lowest zero that is sharp, or has little loss, is the plasmon at 14.41 eV.", "Up to 8 eV, the mean ε₂ of the transitions between bands has local peaks of 38 at 0.6 eV, 30 at 1.6 eV and 9.6 at 6.2 eV. For light polarised across c, the ε₂ of the transitions between bands is already over 1 at 0.3 eV, the lowest energy that is looked at, so no onset is given. A clear window, in which it stays under 1 just above the plasmon, is looked for only where the plasmon lies under 5 eV.", "At 633 nm, by axis, ε is 1.4 + 24i across c and −3.9 + 21i along c. Depending on the polarisation, it reflects 55% across c and 58% along c, a contrast of 3 points.", "The absorption of a small sphere of it in water has no strong, clear peak between 0.5 and 5 eV, but rises to 73 μm² per μm³ by 5 eV. The sphere's plasmon needs ε₁ near −3.5 and a small ε₂.", "From 1.69 eV to 2.16 eV, ε₁ is negative for one polarisation and positive for another, and that is the widest of several such stretches. But to count as hyperbolic it has to be larger in size than ε₂ in both, and no such range is 0.05 eV wide. Within that stretch it comes nearest at 1.77 eV, where ε is 3.4 + 27i across c and −3.6 + 28i along c."]}, "run_times": {"this_property": ["r²SCAN single point with independent-particle optics (8 atoms, 392 k-points, 107 bands, k·p interpolation between the k-points): 57 s on 4 vCPUs (AMD EPYC)."]}}